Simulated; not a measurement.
{"formula": "Ba3Sn2O7", "space_group": "I4/mmm", "property": "elastic stiffness", "method": {"name": "r²SCAN, from the stresses under strains of about 1% with the atoms relaxed, at 0 K", "program": "dft", "known_error": "In our tests of r²SCAN on semiconductors and insulators without moments, the bulk modulus was typically 6% from the measured one (167 crystals), and the shear modulus 4%, mostly too high (57)."}, "notes": ["The constants are the independent ones, in Voigt's notation, with x along a and y in the plane of a and b.", "The first three moduli are a polycrystal's, as Hill's means of Reuss's and Voigt's bounds, and they give the sound speeds and the Debye temperature. The hydrostatic bulk modulus is a single crystal's, in the limit of zero pressure. The minimum conductivity is Cahill's estimate of what vibrations alone would carry in the same solid fully disordered, at high temperature, and isn't the crystal's.", "An elastically stable crystal can still have unstable vibrations.", "The values leave out spin–orbit coupling.", "The remaining notes are on the crystal's structure and ground state.", "The gap in r²SCAN is typically 20 to 30% too narrow, by our tests."], "values": {"bulk_modulus_GPa": 125, "shear_modulus_GPa": 68.5, "young_modulus_GPa": 174, "poisson_ratio": 0.27, "elastically_stable": true, "elastic_constants_GPa": {"C11": 231, "C12": 68.9, "C13": 76.8, "C33": 221, "C44": 56.0, "C66": 81.9}, "density_g_per_cm3": 6.81, "hydrostatic_bulk_modulus_GPa": 125, "bulk_modulus_bounds_GPa": [125, 125], "shear_modulus_bounds_GPa": [67.5, 69.5], "universal_anisotropy_index": 0.15, "bulk_over_shear_modulus": 1.83, "young_moduli_along_x_y_z_GPa": [196, 196, 182], "linear_compressibilities_along_x_y_z_per_TPa": [2.65, 2.65, 2.68], "longitudinal_sound_speed_km_per_s": 5.64, "transverse_sound_speed_km_per_s": 3.17, "mean_sound_speed_km_per_s": 3.53, "debye_temperature_K": 422, "minimum_lattice_thermal_conductivity_W_per_m_K": 1.1}, "structure": {"cell": {"a": 4.148, "c": 21.563}, "sites": [["Ba", "2a", 0, 0, 0], ["Ba", "4e", 0, 0, 0.1853], ["Sn", "4e", 0, 0, 0.4038], ["O", "2b", 0, 0, 0.5], ["O", "4e", 0, 0, 0.3083], ["O", "8g", 0, 0.5, 0.0952]], "relaxed_in": "r²SCAN", "starting_structure": "a calculated one from the Open Quantum Materials Database"}, "ground_state": {"method": "r²SCAN", "program": "dft", "energy_above_hull_meV_per_atom": 0, "magnetic_order": "none"}, "run_times": {"this_property": ["r²SCAN relaxation in a fixed cell for the elastic constants, 2 runs (12 atoms, 100 k-points, 7 steps): 14 to 19 s each on 16 vCPUs (AMD EPYC).", "r²SCAN relaxation in a fixed cell for the elastic constants, 3 runs (12 atoms, 100 k-points): from 5 s (1 step) to 32 s (5 steps) on 4 vCPUs (AMD EPYC), summing to 60 s.", "Together these used 13 vCPU-minutes."]}}